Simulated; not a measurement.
{"guest": "As", "face": "Rh(110)", "about": "As in place of Rh, from the face inwards. That bears on whether it gathers at the face of a growing film of Rh, or is buried in it.", "method": "Plane-wave PAW DFT in VASP 6.6.1, with its usual datasets at 450 eV. rev-vdW-DF2 made the structures, from the proposals of the learned potential PET-MAD. RPBE, BEEF-vdW and r²SCAN+rVV10 are single points on those, with all lengths scaled to each one's own lattice. The face is an ideal one, in a small cell with no other defect, and energies are electronic unless they say otherwise. The slab is Rh48, 9.3 Å thick with its lowest 12 atoms held, in a cell of 0.61 nm² by 22.9 Å. Its k-mesh is 3×3 for structures and 4×4 shifted for energies, which are extrapolated from a Gaussian smearing of 0.2 eV, and have a dipole correction. The slab's runs have no spin, and each state was tested for a magnet from one start in rev-vdW-DF2. Against rev-vdW-DF2's, lengths are +1.2% in RPBE, +1.2% in BEEF-vdW, -0.3% in r²SCAN+rVV10. The guest is counted from AsH3 less 3/2 H2, in the gas, and the atom that it replaces from solid Rh.", "search": "One Rh atom was replaced in each of 4 of its planes. At each site, PET-MAD relaxed 32 starts up to 1.5 Å off the site, and DFT the lowest one or two that stayed within 2.4 Å of it and left the other atoms on theirs. Any structure in which whole planes of the film had slid was set aside, even if lower, since these values are for the unfaulted film. The guest may be lower between the atoms, on top of the face, or where a neighbour has filled the site, none of which is sought here, and nor is any barrier.", "known_errors": ["Our check against measurements, mostly quoted ones, had only lone atoms in pure metals, with no halogen and only two on a lattice site. It added the interstitials' zero-point energies. For the deepest H's energy against the enthalpy of solution in the bulk, in 14 cases (H), rev-vdW-DF2 was off by a mean 0.11 eV (24% of their mean size), and by 21% in the changes between them, which met our mark. The first figure is 42% in RPBE, 52% in BEEF-vdW and 23% in r²SCAN+rVV10. For the face's state against the deepest, beside the enthalpy of segregation, in 15 cases (C, S, Si and H), rev-vdW-DF2 was off by a mean 0.29 eV (23% of their mean size), and by 56% in the changes between them, which missed our mark. The first figure is 25% in RPBE, 25% in BEEF-vdW and 30% in r²SCAN+rVV10. Those on a lattice site were off by 0.70 eV (50%) and 0.75 eV (79%), against measurements that we had marked beforehand as weak.", "In random samples, the differences between a case's states and tops moved by a mean 0.01 eV (1% of their mean size) and at most 0.10 eV, in 174 cases, with two more k-points each way in rev-vdW-DF2. Lone atoms' formation energies then moved by a mean 0.01 eV (1% of their mean size) and at most 0.14 eV, in 171 cases. The Bader charges' grid wasn't tested.", "Our DFT code, a second code with its own datasets, differed on the energies between states and tops by a mean 0.02 eV (1% of their mean size) and at most 0.14 eV, in 122 cases, and in r²SCAN+rVV10 by a mean 0.02 eV (1% of their mean size) and at most 0.15 eV, in 122 cases. It didn't repeat the formation energies.", "On lattice sites, a larger slab moved those differences in rev-vdW-DF2 by a mean 0.11 eV (13% of their mean size) and at most 0.53 eV, in 18 cases, and the formation energies by a mean 0.09 eV (5% of their mean size) and at most 0.59 eV, in 20 cases.", "Between the atoms, a larger slab moved those differences in rev-vdW-DF2 by a mean 0.08 eV (4% of their mean size) and at most 0.37 eV, in 9 cases, and the formation energies by a mean 0.05 eV (4% of their mean size) and at most 0.20 eV, in 9 cases.", "With three times the starts, on the same potential, 1 of 119 states and 1 of 15 tops were new or over 0.05 eV lower."], "sites": [{"site_under_the_outermost_atoms_Å": 0.0, "the_guest_lies": "in the site", "formation_energy_eV": {"rev-vdW-DF2": -2.96, "RPBE": -2.34, "BEEF-vdW": -2.72, "r²SCAN+rVV10": -2.95, "range": "0.62 eV, 23% of their mean size", "signs": "agree"}, "energy_over_that_at_5.2_Å_eV": {"rev-vdW-DF2": -2.01, "RPBE": -1.84, "BEEF-vdW": -1.78, "r²SCAN+rVV10": -2.1, "range": "0.32 eV, 17% of their mean size", "signs": "agree"}, "in_rev-vdW-DF2": {"move_off_the_site_Å": 0.04, "height_over_the_clean_face's_outermost_atoms_Å": -0.04, "nearest_neighbours_Å": {"Rh": [2.57, 2.6, 2.6, 2.6, 2.6, 2.69, 2.69]}, "bader_charge_e": 0.11, "largest_move_of_a_film_atom_Å": 0.03, "it_and_its_neighbours_Å": "As 0.00 0.00 -0.04; Rh 0.00 0.00 -2.61; Rh -1.35 -1.90 -1.19; Rh 1.35 1.90 -1.19; Rh 2.24 -0.63 -1.21; Rh -2.24 0.63 -1.20; Rh 0.90 -2.53 0.03; Rh -0.90 2.54 0.03"}}, {"site_under_the_outermost_atoms_Å": 1.2, "the_guest_lies": "beside or over the vacancy, rather than in it", "formation_energy_eV": {"rev-vdW-DF2": -1.97, "RPBE": -1.54, "BEEF-vdW": -1.79, "r²SCAN+rVV10": -2.06, "range": "0.52 eV, 28% of their mean size", "signs": "agree"}, "energy_over_that_at_5.2_Å_eV": {"rev-vdW-DF2": -1.03, "RPBE": -1.03, "BEEF-vdW": -0.85, "r²SCAN+rVV10": -1.21, "range": "0.36 eV, 35% of their mean size", "signs": "agree"}, "in_rev-vdW-DF2": {"move_off_the_site_Å": 1.79, "height_over_the_clean_face's_outermost_atoms_Å": 0.59, "nearest_neighbours_Å": {"Rh": [2.4, 2.4, 2.4, 2.4]}, "bader_charge_e": 0.18, "largest_move_of_a_film_atom_Å": 0.04, "it_and_its_neighbours_Å": "As 0.00 0.00 0.59; Rh -1.34 -1.90 0.00; Rh 1.34 1.90 0.00; Rh 2.24 -0.64 0.00; Rh -2.24 0.64 0.00"}}, {"site_under_the_outermost_atoms_Å": 4.0, "the_guest_lies": "in the site", "formation_energy_eV": {"rev-vdW-DF2": -0.98, "RPBE": -0.54, "BEEF-vdW": -0.97, "r²SCAN+rVV10": -0.88, "range": "0.44 eV, 52% of their mean size", "signs": "agree"}, "energy_over_that_at_5.2_Å_eV": {"rev-vdW-DF2": -0.03, "RPBE": -0.03, "BEEF-vdW": -0.03, "r²SCAN+rVV10": -0.03, "range": "0.00 eV, of values near zero", "signs": "too near zero to tell"}, "in_rev-vdW-DF2": {"move_off_the_site_Å": 0.01, "height_over_the_clean_face's_outermost_atoms_Å": -3.94, "nearest_neighbours_Å": {"Rh": [2.66, 2.66, 2.66, 2.66, 2.69, 2.69, 2.69, 2.71, 2.71, 2.72, 2.72, 2.74]}, "bader_charge_e": 0.23, "largest_move_of_a_film_atom_Å": 0.03, "it_and_its_neighbours_Å": "As 0.00 0.00 -3.94; Rh -1.34 -1.90 -5.23; Rh 1.34 1.90 -5.23; Rh 2.24 -0.63 -5.23; Rh -2.24 0.63 -5.23; Rh 0.90 -2.54 -3.94; Rh -0.90 2.54 -3.94; Rh 0.00 0.00 -6.64; Rh -1.35 -1.91 -2.57; Rh 1.35 1.91 -2.57; Rh -2.26 0.63 -2.57; Rh 2.26 -0.63 -2.57; Rh 0.00 0.00 -1.21"}}, {"site_under_the_outermost_atoms_Å": 5.2, "the_guest_lies": "in the site", "formation_energy_eV": {"rev-vdW-DF2": -0.94, "RPBE": -0.51, "BEEF-vdW": -0.94, "r²SCAN+rVV10": -0.85, "range": "0.43 eV, 53% of their mean size", "signs": "agree"}, "in_rev-vdW-DF2": {"move_off_the_site_Å": 0.01, "height_over_the_clean_face's_outermost_atoms_Å": -5.22, "nearest_neighbours_Å": {"Rh": [2.65, 2.65, 2.66, 2.66, 2.66, 2.69, 2.69, 2.7, 2.74, 2.74, 2.74, 2.74]}, "bader_charge_e": 0.22, "largest_move_of_a_film_atom_Å": 0.03, "it_and_its_neighbours_Å": "As 0.00 0.00 -5.22; Rh 1.34 1.90 -3.95; Rh -1.34 -1.90 -3.95; Rh 2.24 -0.63 -3.94; Rh -2.24 0.63 -3.94; Rh 0.00 0.00 -2.56; Rh -0.90 2.54 -5.23; Rh 0.90 -2.54 -5.23; Rh 0.00 0.00 -7.92; Rh 1.35 1.91 -6.63; Rh -1.35 -1.91 -6.63; Rh 2.26 -0.63 -6.63; Rh -2.26 0.63 -6.63"}}], "run_times": ["rev-vdW-DF2 single points on a crystal at several volumes in VASP (1 atoms): 361 s on 16 vCPUs (AMD EPYC).", "RPBE single points on a crystal at several volumes in VASP (1 atoms): 28 s on 16 vCPUs (Intel Xeon).", "BEEF-vdW single points on a crystal at several volumes in VASP (1 atoms): 242 s on 16 vCPUs (Intel Xeon).", "r²SCAN+rVV10 single points on a crystal at several volumes in VASP (1 atoms): 82 s on 16 vCPUs (AMD EPYC).", "a search with the learned potential PET-MAD, 5 runs (48 atoms): 35 to 74 s each on 16 vCPUs (AMD EPYC, Intel Xeon).", "rev-vdW-DF2 relaxation of a slab in VASP, with the learned potential PET-MAD choosing the steps, 6 runs (48 atoms): 679 to 1,197 s each on 16 vCPUs (AMD EPYC).", "rev-vdW-DF2 single point on a slab in VASP, with Bader's charges by critic2, 5 runs (48 atoms): 530 to 972 s each on 16 vCPUs (AMD EPYC, Intel Xeon).", "RPBE, BEEF-vdW and r²SCAN+rVV10 single points on a slab in VASP, 5 runs (48 atoms): 1,880 to 4,704 s each on 16 vCPUs (AMD EPYC).", "rev-vdW-DF2 test for spin in VASP, 5 runs (48 atoms): 2,855 to 9,165 s each on 16 vCPUs (AMD EPYC, Intel Xeon).", "rev-vdW-DF2 relaxation of a molecule, and its single points in four functionals, in VASP, 2 runs (2 to 4 atoms): 132 to 254 s each on 16 vCPUs (AMD EPYC)."]}